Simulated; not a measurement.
{"formula": "Sr3ZnO4", "space_group": "Cmmm", "property": "surface energy and band edges", "of": {"face": "(2 0 1)", "termination": "O, with Sr3ZnO2 at 0.20 Å beneath it as cut"}, "method": {"name": "r²SCAN on a slab, with HSE06 for the band edges that are marked so", "program": "dft", "known_error": "In our tests on ten faces, ionisation energies were on average 0.4 eV off in HSE06 and 0.8 in r²SCAN, and up to 1.1 and 1.7 too low (MgO), and seven faces' affinities 0.3 and 0.4 eV off on average, and up to 0.9 and 1.2; the surface energy is untested."}, "notes": ["The band edges are the crystal's own, and leave out the face's states in the gap.", "The cut breaks 11.7 Sr–O (2.44 to 2.64 Å) and 3.9 Zn–O (2.24 Å) bonds per nm², for the two new faces together.", "The slab is bare and stoichiometric. A learned potential (PET-OMat) chose its cut and starting positions, from which r²SCAN relaxed it, with its middle held. A reconstruction may have been missed.", "The remaining notes are on the crystal's structure and ground state.", "The gap in r²SCAN is typically 20 to 30% too narrow, by our tests."], "caution": "Some of these results are doubtful; see the notes after them.", "values": {"surface_energy_J_per_m2": null, "ionisation_energy_eV": 4.47, "electron_affinity_eV": 1.93, "ionisation_energy_hse06_eV": 5.14, "electron_affinity_hse06_eV": 1.62, "gap_at_face_eV": 2.06, "filled_surface_states_above_valence_top_eV": 0.48, "tensile_surface_stress_averaged_over_directions_N_per_m": 1.2, "outer_atoms_move_out_from_slab_middle_A": {"O": -0.33}}, "structure": {"cell": {"a": 6.946, "b": 10.49, "c": 3.414}, "sites": [["Sr", "2a", 0, 0, 0], ["Sr", "4f", 0.25, 0.25, 0.5], ["Zn", "2b", 0.5, 0, 0], ["O", "4h", 0.2903, 0, 0.5], ["O", "4i", 0, 0.2312, 0]], "relaxed_in": "r²SCAN", "starting_structure": "a guess, made by putting other elements into a known structure and scaling its cell", "slab": {"atoms": 64, "thickness_A": 19.5, "surface_cell": {"a": 7.16, "b": 7.16, "gamma": 94.2}}}, "ground_state": {"method": "r²SCAN", "program": "dft", "energy_above_hull_meV_per_atom": 192, "magnetic_order": "none"}, "notes_on_the_results": {"notes": ["Relaxed in a learned potential, the crystal would itself distort in this face's cell. That may have lowered the surface energy by up to 0.28 J/m², so it isn't given as a value. The slab's free planes may have distorted too, so its other values are less sure.", "The surface energy isn't converged with thickness: a thinner slab gives 0.34 J/m².", "The surface stress isn't converged with thickness: a thinner slab gives 0.6 N/m."]}, "run_times": {"this_property": ["The learned potential PET-OMat, first guess at the structure, which DFT may not use (8 atoms): 13 s on 4 vCPUs (AMD EPYC).", "The learned potential PET-OMat, screening and relaxations of candidate slabs, 3 runs (at most 128 atoms): from 3.1 min (1 face) to 7.2 min (13 faces) on 16 vCPUs (AMD EPYC), summing to 14 min.", "r²SCAN relaxation in a fixed cell, 6 runs (cell with vacuum): from 16 s (24 atoms, 15 k-points, 6 steps) to 55 s (64 atoms, 9 k-points, 11 steps) on 16 vCPUs (AMD EPYC), summing to 3.1 min.", "r²SCAN single point, 5 runs (cell with vacuum): from 13 s (40 atoms, 9 k-points) to 49 s (64 atoms, 12 k-points) on 16 vCPUs (AMD EPYC), summing to 2.5 min.", "r²SCAN single point, 9 runs: from 8 s (8 atoms, 90 k-points) to 42 s (32 atoms, 18 k-points, cell with vacuum) on 4 vCPUs (AMD EPYC), summing to 3.5 min.", "r²SCAN single point with band energies, 3 runs (cell with vacuum): from 26 s (32 atoms, 18 k-points, bands at 28 k-points) to 84 s (64 atoms, 12 k-points, bands at 17 k-points) on 16 vCPUs (AMD EPYC), summing to 2.4 min.", "r²SCAN single point with band energies, 2 runs (8 atoms, bands at 1 k-point): 7 s (105 k-points) and 7 s (54 k-points) on 4 vCPUs (AMD EPYC).", "HSE06 single point with band energies (8 atoms, 105 k-points, bands at 3 k-points): 13 s on 16 vCPUs (AMD EPYC).", "HSE06 single point, 3 runs (cell with vacuum): from 36 s (24 atoms, 8 k-points) to 43 s (40 atoms, 4 k-points) on 16 vCPUs (AMD EPYC), summing to 2.0 min.", "Together these used 6.7 vCPU-hours.", "These runs were for 3 cuts of its faces together."]}}